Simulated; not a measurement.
{"formula": "MgHfRhCu", "space_group": "F-43m", "property": "plasma frequency and Fermi velocity", "method": {"name": "r²SCAN", "program": "The DFT code and BoltzTraP2 26.3.1", "known_error": "In our tests on 28 metals, its plasma frequencies missed the measured ones by 13% in the median and were mostly too high, most of all in the magnets Fe and FeSn, at 1.7 and 2.6 times the measured."}, "notes": ["BoltzTraP2 interpolated the bands from 120 irreducible k-points. The sums over the Fermi surface are at 300 K, without spin–orbit coupling. The plasma frequency is Drude's, unscreened. All electrons are taken to have one mean free path λ, which isn't calculated. Correlations that make electrons heavier are left out."], "values": {"plasma_frequency_eV": 5.57, "rms_fermi_velocity_1e5_m_per_s": 5.55, "resistivity_times_mean_free_path_1e-16_ohm_m2": 9.06}, "structure": {"cell": {"a": 6.343}, "sites": [["Mg", "4a", 0, 0, 0], ["Hf", "4b", 0.5, 0.5, 0.5], ["Rh", "4c", 0.25, 0.25, 0.25], ["Cu", "4d", 0.75, 0.75, 0.75]], "relaxed_in": "r²SCAN", "starting_structure": "a calculated one from the Alexandria database"}, "ground_state": {"method": "r²SCAN", "program": "dft", "energy_above_hull_meV_per_atom": 75, "magnetic_order": "none"}, "notes_on_the_results": {"notes": ["On their own k-mesh, these sums have 0.61 states per eV and atom at the Fermi level."]}, "run_times": {"this_property": ["r²SCAN single point with band energies, 3 runs (4 atoms, 9×9×9 k-mesh): from 11 s (bands at 56 k-points) to 30 s (bands at 320 k-points) on 4 vCPUs (Intel Xeon), summing to 56 s.", "BoltzTraP2, band interpolation and Boltzmann transport, 2 runs (4 atoms, 4 bands): 7 s (56 irreducible k-points) and 7 s (120 irreducible k-points) on 4 vCPUs (AMD EPYC).", "Together these used 4.7 vCPU-minutes."]}}